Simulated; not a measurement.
{"formula": "Cu2BeSiS4", "space_group": "I-42m", "property": "point defect", "of": {"defect": "Al on Be's site"}, "method": {"name": "r²SCAN supercell at one k-point, searched from several starting structures in PBEsol, corrected for its size, and set against HSE06's band edges", "program": "VASP 6.6.1, with our DFT code for the band edges and the permittivity, and pydefect 0.10.1 for the correction"}, "notes": ["Charges from +1 to −1 were calculated, in a supercell of 48 atoms whose images lie 9.5 Å apart. There, at one mean-value k-point, away from Γ, VASP relaxed ten defect structures with PBEsol, and then, with r²SCAN, the best at each charge that the defect held. A relaxation stops, often at its first step in the second functional, once it is predicted to gain under 4 meV more in the first or 8 meV in the second, and that gain is counted. One that runs out of steps may have up to 50 meV left. The size correction (after Kumagai and Oba) uses a static permittivity of 8.3 to 8.8 by axis.", "The remaining notes are on the crystal's structure and ground state.", "r²SCAN puts Cu's and Ag's filled d levels too high, so such a compound's gap is typically 0.6 to 1.1 eV too narrow, and can close."], "caution": "Some of these results are doubtful; see the notes after them.", "values": {"host_band_gap_eV": 2.71, "stable_charges": null, "transition_levels": [{"charges": "+1/0", "above_valence_band_eV": null, "below_conduction_band_eV": null}, {"charges": "0/-1", "above_valence_band_eV": null, "below_conduction_band_eV": null}], "formation_energy_with_fermi_level_at_valence_band_top_eV": {"+1": -0.32, "0": null, "-1": 4.11}, "formation_energy_with_fermi_level_in_mid_gap_eV": null, "growth_for_these_energies": {"favours_the_defect": "most", "chemical_potentials_from_elements_at_0_K_eV": {"Al": -1.86, "Be": -1.45}, "in_equilibrium_with": ["the phases into which the crystal would decompose, in its place", "solid BeS from the Materials Project", "solid Cu₄Si from our own calculations", "solid SiS₂ from the Materials Project", "solid Cu₅Si₂S₇ (structure by analogy)", "solid CuAlS₂ from the Materials Project"]}, "unpaired_electrons": {"+1": 0, "0": 1, "-1": 0}}, "structure": {"cell": {"a": 5.005, "c": 10.596}, "sites": [["Cu", "4d", 0, 0.5, 0.25], ["Be", "2a", 0, 0, 0], ["Si", "2b", 0, 0, 0.5], ["S", "8i", 0.2493, 0.2493, 0.1158]], "relaxed_in": "r²SCAN", "starting_structure": "a calculated one, made by putting other elements into a structure from the Materials Project or the Crystallography Open Database and relaxing it with the learned potential PET-OMat"}, "ground_state": {"method": "r²SCAN", "program": "our DFT code", "energy_above_hull_meV_per_atom": 35, "magnetic_order": "none"}, "notes_on_the_results": {"notes": ["Aligned by the mean electrostatic potential, HSE06's valence-band top lies 0.72 eV below r²SCAN's, and its conduction-band bottom 0.12 eV above r²SCAN's, whose gap is 1.88 eV with the supercell's settings. Unless it is said below, a deep level stays put while those edges move, so its depth changes by that edge's shift.", "At a charge of +1, it has 4 S at 2.25 Å, where Be had 4 S at 2.15 Å. At a charge of −1, it has 4 S at 2.25 to 2.61 Å and 1 Si at 2.44 Å, where Be had 4 S at 2.15 Å, and lies 0.6 Å off the site. At a charge of 0 the defect has the localised electron. 29% of its orbital is on one Si, with 28% in all on two S nearby. The Si's 4 bonds to S, of 2.14 to 2.18 Å, lengthen by between 0.08 and 0.16 Å.", "These energies put the crystal 20 meV per atom above its competing phases of other formulas, which is within the functional's error, so it is taken as level with them, which narrows the chemical potentials' range or fixes them.", "The following capture's numbers are only for information, and aren't settled, since the energy of one of its two charges isn't. At a charge of 0 the defect can capture a hole from the valence-band top, which frees 2.14 eV. The atoms then move, by 2.6 amu^½ Å in mass-weighted distance, and give 0.70 eV to phonons, so the emission peaks at 1.45 eV. Of that relaxation, 0.08 eV is the correction for the cell's size, mostly for the ions' polarisation beyond it. The motion and its forces are only those within the cell. By the forces that set off that motion, the phonons' mean energy is 41 meV, and so the Huang–Rhys factor is 17. That makes the band 0.40 eV wide at half its height in the cold, and 0.49 eV at 300 K. The two states' parabolas cross 0.75 eV up, which is the classical barrier to capture without light. Any error in HSE06's gap passes into these energies.", "At a charge of 0 the electron is loosely trapped. In our tests such ones came out up to 1.1 eV deeper than in HSE06, so that charge's energy and levels aren't settled. That charge may be the lowest in mid-gap, so the energy there isn't settled.", "These numbers aren't settled, and are only for information. The charges that came out stable are +1, 0 and −1. With the Fermi level at the valence-band top, the formation energy came out at 1.83 eV at a charge of 0. A localised carrier's energy is from an orbital of the distorted cell without it, and moves with its band edge from r²SCAN to HSE06. Counted from the valence-band top, the runs put the level (+1/0) at 2.15 eV and the level (0/−1) at 2.29 eV. In mid-gap the formation energy came out at 1.04 eV.", "With the Fermi level less than 0.32 eV above the valence-band top its energy is below zero, so it would form until it had pushed the Fermi level back.", "Only the nearest neighbours are listed, so longer bonds may be left out. HSE06 often makes so wide a gap too narrow, by a few tenths of an eV or, in the widest, by over 2 eV, so levels may lie further from one edge or both than is given, and one just inside the true gap may be missed. The edges' error also passes into the formation energies of charged states, and of those with a shallow or localised carrier.", "The remaining notes are on the crystal's structure and ground state.", "The crystal lies 35 meV per atom above another structure of this formula, one from our own calculations in space group I-4."], "on_the_method": {"known_error": "Twenty donors' levels were 0.15 eV from measured ones on average, but the seven deeper than 0.1 eV were 0.4 off and the worst 1.4; formation energies were 0.5 eV off for Schottky and Frenkel pairs, nearly all in halides, and a like calculation of neutral oxygen vacancies was 0.8 eV off."}}, "run_times": {"this_property": ["Our DFT code, r²SCAN single point (8 atoms, 75 k-points): 7 s on 4 vCPUs (AMD EPYC).", "Our DFT code, HSE06 single point with band energies (8 atoms, 75 k-points, bands at 4 k-points): 46 s on 16 vCPUs (AMD EPYC).", "Our DFT code, r²SCAN single point with band energies (8 atoms, 147 k-points, bands at 4 k-points): 11 s on 4 vCPUs (AMD EPYC).", "Our DFT code, r²SCAN DFPT Γ-point phonons, permittivity and Born charges with their ground state (8 atoms, 128 k-points, further k-points of its own for the field's response): 20 s on 16 vCPUs (AMD EPYC).", "pydefect, finite-size charge corrections, 16 runs: 2 to 3 s each on 4 vCPUs (AMD EPYC), summing to 40 s.", "Its runs, timed or not, include those on the perfect crystal, and any on an element, but not those behind its hull of competing phases."]}}